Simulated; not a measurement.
{"formula": "ZnNi2F6", "space_group": "P4_2/mnm", "property": "relaxed structure and formation energy", "method": {"name": "r²SCAN+U (U = 2.4 eV on Ni)", "program": "dft", "known_error": "On oxides and halides with a U in our tests, it missed measured formation enthalpies by 0.03 eV per atom and volumes by 1% on average. Its competing phases and elements may have used any of our builds. Put on one zero, their energies agreed within 0.13 meV per atom in nine of ten, but about one magnetic run in fifty ended in another state."}, "notes": ["A learned potential took the relaxation's first steps, and DFT finished it. No distortion of lower symmetry was looked for, except any that an order of spins or orbitals brings, so the crystal may be unstable against one.", "The hull is built from a list of measured and predicted phases of these elements, in the same method. Most of those were relaxed by a learned potential and then loosely by DFT, which in a few left the potential's cell as it was.", "The energies of the metals with a U, and of O₂, F₂ and Cl₂, each have a shift that is fitted to measured formation enthalpies.", "In our tests on fluorides of Cr and Co, the method favoured the metal's higher valence by about 0.2 eV per metal atom, which bears on the energy above the hull.", "A label such as F1 counts that element's sites, in the structure's order.", "The formation energy is relative to hcp Zn, Ni's fitted energy and F₂'s fitted energy.", "Our list of phases has no other structure of this formula, so none was compared.", "In our tests on five chlorides and bromides, the gap in r²SCAN with a U was up to 1.5 eV too narrow. We have tested no fluoride, whose gap may be several eV too narrow.", "r²SCAN+U can choose the wrong magnetic order, or give one to a crystal that really has none."], "values": {"formation_energy_eV_per_atom": -2.406, "energy_above_hull_meV_per_atom": 1, "band_gap_eV": 4.84, "gap_is_direct": true, "least_direct_gap_eV": 4.84, "density_g_per_cm3": 4.85, "volume_Å3_per_atom": 11.28, "magnetic_order": "antiferromagnetic", "kind_of_order_is_decided_in_this_method": true, "net_moment_μB_per_formula_unit": 0.0, "dimensions_of_bonding": 3, "is_polar": false, "nearest_neighbours_Å": {"Ni–F": 2.0, "Zn–F": 2.02}, "neighbours": {"Zn": "6 F (2 at 2.02 and 4 at 2.03 Å) [ZnF₆ octahedron, angles 80 to 100°]", "Ni": "6 F (2 at 2.00 and 4 at 2.02 Å) [NiF₆ octahedron, angles 80 to 100°]", "F1": "2 Ni at 2.02 Å and 1 Zn at 2.02 Å", "F2": "2 Ni at 2.00 and 2.02 Å and 1 Zn at 2.03 Å"}, "shortest_distances_of_other_pairs_Å": {"Zn–Ni": 3.09, "Ni–Ni": 3.1}, "lowest_mixture_of_other_formulas": [{"formula": "NiF2", "space_group": "P4_2/mnm", "share_of_atoms": 0.667, "formation_energy_eV_per_atom": -2.309, "structure_is_from": "the Materials Project"}, {"formula": "ZnF2", "space_group": "P4_2/mnm", "share_of_atoms": 0.333, "formation_energy_eV_per_atom": -2.605, "structure_is_from": "the Materials Project"}], "energy_above_that_mixture_meV_per_atom": 1}, "structure": {"cell": {"a": 4.675, "c": 9.289}, "sites": [["Zn", "2a", 0, 0, 0], ["Ni", "4e", 0, 0, 0.3332], ["F", "4f", 0.305, 0.305, 0], ["F", "8j", 0.3027, 0.3027, 0.3322]], "relaxed_in": "r²SCAN+U (U = 2.4 eV on Ni)", "before_relaxation": {"source": "a calculated one from the Alexandria database", "space_group": "P4_2/mnm", "cell": {"a": 4.734, "c": 9.406}, "sites": [["Zn", "2a", 0, 0, 0], ["Ni", "4e", 0, 0, 0.3331], ["F", "4f", 0.3063, 0.3063, 0], ["F", "8j", 0.3026, 0.3026, 0.3313]]}}, "notes_on_the_results": {"notes": ["Through its 6 F, Zn shares edges with 2 Ni, and corners with 8 Ni. Through its 6 F, Ni shares edges with 1 Zn and 1 Ni, and corners with 4 Zn and 4 Ni (Ni–F–Ni 131°).", "The relaxed crystal is itself among the listed phases, one from Alexandria.", "Occupations of the d shells' natural orbitals, out of 1 for each spin, with U = 2.4 eV on Ni: Ni, majority 1.00 × 5 and minority 1.00 × 3, 0.10 × 2.", "The band gap is direct, at Γ."]}, "run_times": {"relaxation_and_ground_state": ["The learned potential PET-OMat, first guess at the structure, which DFT may not use (18 atoms): 8 s on 4 vCPUs (AMD EPYC).", "r²SCAN+U single point, 15 runs: from 8 s (18 atoms, 36 k-points, light settings) to 31 s (36 atoms, 3×3×3 k-mesh, spin-polarised, light settings) on 4 vCPUs (AMD EPYC), summing to 4.6 min.", "r²SCAN+U single point, 6 runs (36 atoms, spin-polarised, light settings): from 8 s (3×3×3 k-mesh) to 14 s (32 k-points) on 16 vCPUs (AMD EPYC), summing to 71 s.", "r²SCAN+U relaxation (18 atoms, 75 k-points, spin-polarised, 5 steps): 9 s on 16 vCPUs (AMD EPYC).", "r²SCAN+U single point with band energies (18 atoms, 192 k-points, bands at 58 k-points, spin-polarised): 25 s on 16 vCPUs (AMD EPYC).", "r²SCAN+U single point with band energies (18 atoms, 192 k-points, bands at 3 k-points, spin-polarised): 32 s on 4 vCPUs (AMD EPYC).", "Together these used 49 vCPU-minutes."]}}